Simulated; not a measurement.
{"film": "amorphous In–Zn oxide (In:Zn = 1:2)", "defect": "an oxygen vacancy", "method": "Plane-wave PAW DFT in VASP 6.6.1, with the potentials In_d, Ga_d_GW, Zn, O and H, at 450 eV, in a periodic amorphous cell of about 72 metal atoms, made self-consistent at the one k-point (¼, ¼, ¼). Each run begins with a rough one in PBEsol, which in a charged cell gives a BRMIX warning, as it starts from neutral atoms. Every run is a single point at a structure that r²SCAN relaxed in our DFT code, in a cell that a learned potential had quenched. A defect's structure is a minimum from a search about one site. It needn't be the lowest there, nor its charge the stable one. The cell has one defect for about 100 O, and a uniform background cancels any charge. Its O are matched to the perfect film's by the least movement, which also names any vacant site, and a distance from the defect is from the nearest of that site and its H. r²SCAN and LAK are meta-GGAs, and HSE06 is a screened hybrid. A quadrupole coupling, as NMR sees it, is C_Q = eQV_zz/h, where V_zz is the largest principal value in size of the electric field gradient at the nucleus, with the atoms at rest and no spin. η is that tensor's asymmetry, from 0 to 1, and near 1 the sign of C_Q means little. Q is 2.85783 for ²H, −25.58 for ¹⁷O, 772 for ¹¹⁵In, 107 for ⁷¹Ga and 122 for ⁶⁷Zn, in mb (Pyykkö, Mol. Phys. 116, 1328, 2018), the last good to 8%. The cores are frozen, so their polarisation is left out. The atoms described are any H, any hydroxyl's O, the nearest metal to any H on metal and, where electrons are trapped, the nearby metal or pair of metals whose spheres gain most s electrons in r²SCAN. Beside an H, those must also match the metals that hold the electrons in our DFT code. If that leaves no O or no metal, the most changed one is added, which is that within 4 Å whose 1s level the defect moves most, up or down. In, Ga and Zn count as bonded to O within 2.65, 2.35 and 2.5 Å, and to H within 2.45, 2.2 and 2.25, and H to O within 1.3.", "film's_making": "The film is modelled by 7 cubic, periodic and stoichiometric cells of 156 atoms, with no surface and no hydrogen of their own. A learned potential cooled each from a melt, at 10 K/ps from 1,900 to 700 K, at no pressure. 1 more of this film's cells was dropped for beginning to crystallise. r²SCAN relaxed the cells to zero pressure, though a cube keeps a shear stress of about 1 GPa, and aged them: it put a vacancy (neutral, and +2) or a proton at each O, or a hydride beside each metal atom, relaxed, undid that and relaxed again, and kept any form that was over 0.04 eV lower with no O–O or metal–metal bond. A wider search can still find lower ones. A sputtered or ALD film isn't made so, and its structure may differ.", "known_errors": "Against PySCF's r²SCAN with all electrons in 11 small molecules, the gradients at In, Ga and Zn were on average 10 to 12% too small with the usual potentials, and 2 to 4% with semicore ones, which free the next s and p shells. With either they were about 4% too small at O, and 3% too large at H. In four cells of amorphous InGaZnO₄, semicore potentials raised In's by 10%, Ga's by 9% and Zn's by 4%. No value here is corrected for that. In five defects' cells with the usual potentials, a cutoff of 600 eV or four k-points moved an element's in r²SCAN by under 1% on average. No larger cell was tried, and no second code has repeated a film.", "lab_check": "Against seven measured couplings of Zn, Ga and O in crystalline oxides and hydroxides, r²SCAN's median miss was 20%, which misses our bar of 15%, LAK's 20% and HSE06's 18%. r²SCAN's were 20 to 26% too small at three Ga, 43% at the one Zn, and up to 17% too large at three O. With semicore potentials, which we tried afterwards, its median miss was 18%. We found none at In or H, or in a film.", "series": "Quadrupole couplings: oxygen vacancies in amorphous In–Zn oxide (In:Zn = 1:2)", "cell": {"name": "cell 5, site 111", "atoms_with_no_defect": "In24 Zn48 O84", "side_Å": 12.48, "film's_density_g/cm³": 6.17}, "charge": "0", "metals_about_the_vacant_site_in_the_perfect_film": "InZn3", "atoms_within_4_Å_of_the_defect_or_described_below,_by_their_numbers_in_this_cell,_xyz_in_Å": "the vacant site: 0.00 0.00 0.00; Zn 40: -0.88 -0.43 1.41; Zn 41: 0.54 -1.74 0.01; O 99: 1.64 1.14 0.91; In 14: -1.23 1.68 -0.78; O 82: 0.58 1.45 -1.92; Zn 50: 2.19 1.35 -0.90; O 112: -1.74 0.09 -2.36; In 8: 0.13 -0.63 -2.92; O 135: 0.93 -2.21 -1.81; O 107: -1.03 2.65 1.21; O 73: 2.24 -1.89 1.03; O 105: -0.03 -1.56 2.90; Zn 52: 2.79 -0.15 1.76; O 109: -2.42 0.14 2.38; O 144: -0.75 -3.39 0.01; In 0: 1.00 2.55 2.20; O 113: 3.29 -0.10 -1.54; O 93: -3.43 1.44 -0.58; Zn 56: -3.59 -0.30 -1.54", "about_this_form": ["In r²SCAN this form's highest filled level lies over the conduction edge or within 0.3 eV of it, so in a larger cell the band may take its electrons.", "The film doesn't go back once this defect is undone, so its changes include a lasting rearrangement."], "nuclei": [{"nucleus": "¹⁷O of atom 112", "is": "the most changed O within 4 Å", "neighbours_(and_how_many_O_each_metal_has)": "Zn at 1.97 Å (4 O), Zn at 2.07 Å (5 O), In at 2.08 Å (5 O), In at 2.29 Å (5 O)", "from_the_defect_Å": 2.93, "in_the_perfect_film": "Zn at 1.97 Å (4 O), In at 2.06 Å (4 O), Zn at 2.13 Å (4 O), In at 2.28 Å (6 O)", "moved_from_there_Å": 0.21, "in_the_perfect_film_in_r²SCAN": {"C_Q_MHz": -3.24, "η": 0.64}, "C_Q_MHz": {"r²SCAN": -3.6, "LAK": -3.39, "HSE06": -3.82}, "η": {"r²SCAN": 0.7, "LAK": 0.68, "HSE06": 0.68}}, {"nucleus": "⁶⁷Zn of atom 40", "is": "a metal with a share of the trapped electrons", "neighbours": "O at 1.90 and 2.05 Å; nearest metal Zn at 2.39 Å", "from_the_defect_Å": 1.72, "in_the_perfect_film": "O at 1.90, 1.92, 1.99 and 2.14 Å; nearest metal Zn at 2.72 Å", "moved_from_there_Å": 0.52, "s_electrons_gained_in_r²SCAN": 0.14, "in_the_perfect_film_in_r²SCAN": {"C_Q_MHz": 25.7, "η": 0.77}, "C_Q_MHz": {"r²SCAN": 38.7, "LAK": 39.6, "HSE06": 39.9}, "η": {"r²SCAN": 0.82, "LAK": 0.83, "HSE06": 0.84}}, {"nucleus": "⁶⁷Zn of atom 41", "is": "a metal with a share of the trapped electrons", "neighbours": "O at 1.92, 1.98 and 2.10 Å; nearest metal Zn at 2.39 Å", "from_the_defect_Å": 1.83, "in_the_perfect_film": "O at 1.95, 1.97, 1.99 and 2.02 Å; nearest metal Zn at 2.85 Å", "moved_from_there_Å": 0.18, "s_electrons_gained_in_r²SCAN": 0.07, "in_the_perfect_film_in_r²SCAN": {"C_Q_MHz": -11.7, "η": 0.72}, "C_Q_MHz": {"r²SCAN": 21.2, "LAK": 21.7, "HSE06": 21.5}, "η": {"r²SCAN": 0.61, "LAK": 0.6, "HSE06": 0.61}}], "other_atoms_within_4_Å": {"columns": "the atom (and its neighbours), its distance from the defect in Å, C_Q in MHz in the perfect film in r²SCAN, the same here in r²SCAN, LAK and HSE06, and η here in r²SCAN", "rows": ["O 99 (InZn2, was InZn3) 2.19 -2.85 3.95 3.81 4.18 0.53", "In 14 (5 O, was 6 O) 2.22 -54 -117 -114 -122 0.36", "O 82 (In2Zn2, was InZn3) 2.48 2.08 -1.10 -0.98 -1.15 0.24", "Zn 50 (4 O) 2.73 18.4 20.5 20.9 20.9 0.18", "In 8 (5 O, was 4 O) 2.99 158 -286 -286 -304 0.49", "O 135 (In2Zn2) 3.01 1.73 1.63 1.59 1.61 0.13", "O 107 (In3Zn) 3.09 -1.96 -2.79 -2.64 -2.90 0.67", "O 73 (InZn3) 3.10 2.88 2.57 2.43 2.68 0.52", "O 105 (Zn4) 3.29 1.68 1.84 1.75 1.87 0.43", "Zn 52 (4 O) 3.31 -13.5 7.3 7.4 7.6 0.41", "O 109 (InZn3) 3.39 -1.87 2.10 1.94 -2.24 0.93", "O 144 (InZn3) 3.47 0.74 -1.05 -1.00 -1.23 0.35", "In 0 (5 O) 3.51 250 -275 -273 -291 0.64", "O 113 (InZn3) 3.63 1.70 2.20 2.11 2.21 0.33", "O 93 (InZn3) 3.76 -1.49 -1.52 -1.43 -1.54 0.54", "Zn 56 (5 O, was 4 O) 3.92 24.8 18.2 18.6 18.6 0.31"]}, "run_times": ["r²SCAN ground state, with core levels and field gradients, in VASP, 2 runs (155 to 156 atoms): 443 to 573 s each on 16 vCPUs (AMD EPYC, Intel Xeon).", "LAK ground state, with core levels and field gradients, in VASP (155 atoms): 694 s on 16 vCPUs (AMD EPYC).", "HSE06 ground state, with core levels and field gradients, in VASP (155 atoms): 2,468 s on 16 vCPUs (AMD EPYC)."]}